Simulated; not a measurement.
{"formula": "CsAsS2", "space_group": "C2/c", "property": "spin–orbit splittings at the band edges", "method": {"name": "r²SCAN with spin–orbit coupling", "program": "dft", "known_error": "In our tests on 11 semiconductors with no atom heavier than tellurium, r²SCAN's split-off energies were typically 5% under the measured ones (in Carrier and Wei, arXiv:cond-mat/0403409), while its gaps are usually too narrow, and its spin splittings have had only one test against measurement (Sakano et al., arXiv:1205.3005)."}, "notes": ["The bands, and so the gap, were made self-consistent with spin–orbit coupling, with no atom moved.", "The crystal has an inversion, which with time reversal keeps every level twofold, so no band's spins are split.", "Coordinates of k are in the reciprocal axes of the conventional cell.", "The remaining notes are on the crystal's structure and ground state.", "The gap in r²SCAN+rVV10 is typically 20 to 30% too narrow, by our tests."], "structure": {"cell": {"a": 8.414, "b": 10.986, "c": 6.464, "beta": 115.41}, "sites": [["Cs", "4e", 0, 0.1662, 0.25], ["As", "4e", 0, 0.5607, 0.25], ["S", "8f", 0.1928, 0.4399, 0.1944]], "relaxed_in": "r²SCAN+rVV10", "starting_structure": "a calculated one, made by putting other elements into a structure from the Materials Project or the Crystallography Open Database and relaxing it with the learned potential PET-OMat"}, "values": {"r²SCAN_gap_without_the_coupling_eV": 2.13, "r²SCAN_gap_with_the_coupling_eV": 2.12, "valence_top_at": "near k = (0.17, 0, −0.21)", "conduction_bottom_at": "near k = (0.04, 1, −0.17)", "valence_spin_splitting_meV": 0, "valence_spin_splitting_coefficient_α_eV_Å": 0, "conduction_spin_splitting_meV": 0, "conduction_spin_splitting_coefficient_α_eV_Å": 0}, "ground_state": {"method": "r²SCAN+rVV10", "program": "dft", "energy_above_hull_meV_per_atom": 65, "magnetic_order": "none"}, "notes_on_the_results": {"notes": ["Without the coupling, neither edge is a threefold level that lies clear of the other bands, so no split-off energy is given.", "The remaining notes are on the crystal's structure and ground state.", "The crystal lies 65 meV per atom above another structure of this formula, one built by analogy with a form of CsAsSe₂, in space group P2_1/c."]}, "run_times": {"this_property": ["r²SCAN single point, 2 runs (8 atoms): 7 s (36 k-points) and 16 s (144 k-points) on 4 vCPUs (Intel Xeon).", "r²SCAN single point with band energies (8 atoms, 36 k-points, bands at 107 k-points): 9 s on 16 vCPUs (Intel Xeon).", "r²SCAN single point with band energies, 2 runs (8 atoms, 36 k-points): 18 s (bands at 71 k-points) and 18 s (bands at 55 k-points) on 4 vCPUs (Intel Xeon).", "r²SCAN+SOC single point with band energies (8 atoms, 36 k-points, with a search for the band edges over many further k-points): 11 s on 16 vCPUs (Intel Xeon).", "Together these used 9.3 vCPU-minutes."]}}